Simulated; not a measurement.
{"formula": "LaIrO5", "space_group": "P-1", "property": "electronic permittivity and Born charges", "method": {"name": "HSE06 perturbation theory, with the ions held, on the structure from r²SCAN, in its magnetic order", "program": "dft", "known_error": "In our tests of HSE06 on 15 magnetic insulators, beside four in which it gave no value or didn't finish, the electronic permittivity was typically 6% from the measured one, and no crystal's mean error was much over 10%, except in two compounds of Eu, whose values were 20 and 51% too high, but no tested crystal had a moment on a 4d or 5d metal."}, "notes": ["HSE06, or a U, can also open a gap in a crystal that is really a metal, and an insulator's response then doesn't apply to it.", "The indices and the reflectance, at normal incidence, hold well below the gap and above the vibrations, and the polarisability is by Clausius and Mossotti's relation. A single permittivity is a mean over directions, and the single index and the reflectance follow from the mean electronic permittivity. The principal indices are listed lowest first, and the birefringence is their spread.", "Tensors have x along a and y in the plane of a and b, and a Born tensor is that of the atom at its site's listed position, with a row for each direction of the field. An element's sites are numbered in the structure's order.", "The structure's stability wasn't tested in HSE06.", "The values leave out spin–orbit coupling.", "The remaining notes are on the crystal's structure and ground state.", "Without a U, r²SCAN can turn an insulating oxide or halide with moments into a metal.", "r²SCAN can give a metal moments that are too large, or that the real one lacks, and can choose the wrong order."], "caution": "Some of these results are doubtful; see the notes after them.", "values": {"electronic_permittivity": 6.72, "refractive_index": 2.59, "principal_refractive_indices": [2.404, 2.607, 2.754], "birefringence": 0.35, "reflectance_below_the_gap": 0.196, "electronic_polarisability_Å3_per_formula_unit": 16.2, "electronic_permittivity_tensor": [[6.64, -0.76, 0.28], [-0.76, 6.95, 0.35], [0.28, 0.35, 6.56]], "born_charges_e": [{"site": "La", "mean": 5.64, "tensor": [[6.15, -0.59, -0.6], [-0.84, 6.52, -0.34], [-0.72, -0.47, 4.25]]}, {"site": "Ir1", "mean": 7.12, "tensor": [[6.5, -1.48, 1.71], [-0.45, 6.53, 1.18], [0.57, -0.87, 8.34]]}, {"site": "Ir2", "mean": 7.1, "tensor": [[6.37, -0.53, 0.37], [-0.96, 7.22, 0.69], [1.61, 2.97, 7.71]]}, {"site": "O1", "mean": -2.81, "tensor": [[-1.59, 0.11, -1.65], [0.17, -1.85, -1.26], [-1.62, -1.19, -4.99]]}, {"site": "O2", "mean": -2.06, "tensor": [[-2.39, -1.28, 0.83], [-1.01, -1.97, 0.67], [1.23, 0.91, -1.82]]}, {"site": "O3", "mean": -2.21, "tensor": [[-3.53, -1.15, 1.2], [-1.36, -1.6, 0.61], [0.84, 0.5, -1.51]]}, {"site": "O4", "mean": -2.89, "tensor": [[-2.24, 1.7, -0.32], [1.93, -4.26, -0.52], [0.14, -0.67, -2.17]]}, {"site": "O5", "mean": -2.78, "tensor": [[-2.84, 2.21, -0.5], [1.81, -3.71, -0.09], [-0.96, -0.12, -1.79]]}]}, "structure": {"cell": {"a": 5.615, "b": 5.684, "c": 7.522, "alpha": 69.73, "beta": 70.06, "gamma": 71.66}, "sites": [["La", "2i", 0.4409, 0.5568, 0.2487], ["Ir", "1a", 0, 0, 0], ["Ir", "1b", 0, 0, 0.5], ["O", "2i", 0.0112, 0.8665, 0.2823], ["O", "2i", 0.2059, 0.2188, 0.336], ["O", "2i", 0.2488, 0.1767, 0.9385], ["O", "2i", 0.2614, 0.7058, 0.9625], ["O", "2i", 0.2987, 0.7325, 0.5323]], "relaxed_in": "r²SCAN", "starting_structure": "a calculated one from the Alexandria database"}, "ground_state": {"method": "r²SCAN", "program": "dft", "energy_above_hull_meV_per_atom": 147, "magnetic_order": "antiferromagnetic", "kind_of_order_is_decided_in_this_method": false}, "notes_on_the_results": {"notes": ["Those differ slightly, which adds to the error of any difference between the runs, and can by itself fail a check.", "The field's first k-mesh was too coarse, so HSE06's response is from a finer one.", "The crystal has no gap in r²SCAN, and a separate run found one of 1.07 eV in HSE06.", "Where the gap without exact exchange is narrow or closed, as it is here, HSE06's electronic permittivity can be far off.", "The remaining notes are on the crystal's structure and ground state.", "The crystal's relaxation began in space group C2/c with 14 atoms in the primitive cell, and didn't keep that symmetry.", "The magnetic order is undecided, since the lowest states are too close to rank with confidence.", "Against the structure on which the magnetic orders were first compared, the lowest one's relaxation strains the crystal by up to 2.5% and shifts atoms by up to 0.52 Å.", "The ground state leaves out spin–orbit coupling, which is strong on Ir, and can change or remove the moments, and with them the order and any gap.", "A further run with spin–orbit coupling ended with markedly other moments than the ground state's, which may or may not be the coupling's doing."]}, "run_times": {"this_property": ["HSE06 single point (28 atoms, 24 k-points, spin-polarised): 82 s on 16 vCPUs (AMD EPYC).", "HSE06 DFPT permittivity and Born charges with their ground state (28 atoms, 24 k-points, spin-polarised): 2.1 h on 32 vCPUs (AMD EPYC).", "PBEsol+U single point, 6 runs (28 atoms, 24 k-points, spin-polarised): 9 to 15 s each on 16 vCPUs (AMD EPYC), summing to 70 s.", "PBEsol+U search for the lowest filling of the orbitals (28 atoms, 8 k-points, spin-polarised, light settings): 2.4 min on 4 vCPUs (AMD EPYC).", "PBEsol+U single point (28 atoms, 240 k-points, spin-polarised): 62 s on 16 vCPUs (AMD EPYC).", "PBEsol+U single point with band energies, 3 runs (28 atoms, 240 k-points, spin-polarised): from 71 s (bands at 37 k-points) to 2.0 min (bands at 322 k-points) on 16 vCPUs (AMD EPYC), summing to 4.4 min.", "HSE06 DFPT permittivity and Born charges with their ground state (28 atoms, 90 k-points, further k-points of its own for the field's response, spin-polarised): 68 min on 32 vCPUs (AMD EPYC).", "Together these used 105 vCPU-hours."]}}